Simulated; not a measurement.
{"formula": "Y8GaTe4S3", "space_group": "R-3m", "property": "optical response and colour of a metal", "method": {"name": "r²SCAN+rVV10", "program": "dft", "known_error": "In our tests on 21 metals, its reflectance near 633 nm missed the measured one by 4 percentage points in the median, but by 19 to 28 in copper, TiN and AuAl₂, and in an earlier test by 38 in VN."}, "notes": ["The spectrum is that of independent particles, without local fields or spin–orbit coupling. The free electrons' damping isn't calculated, but taken as 0.1 eV. The transitions between bands are smeared by 0.1 eV, and their lifetimes, which would smooth peaks and dips, are left out.", "A reflectance is a flat surface's at normal incidence, and the colour is that of its mirror reflection in daylight. They and ε are means over polarisations. The film is free-standing and has that mean ε, and the sunlight is AM1.5G. The sphere is far smaller than the wavelength, and a value for a range is a mean over photon energy.", "The lowest plasmon is taken as the first energy at which ε₁ rises through zero with an ε₂ under 2, or under 5 if that zero is sharp. The strongest peak of energy loss can lie far higher. Over 8 eV ε₁ often grazes zero, so the plasmon can be many eV wide, and another zero could have counted. Its energy hasn't been tested against measurement."], "values": {"unscreened_plasma_energy_of_free_electrons_eV": 2.45, "least_unscreened_plasma_energy_over_polarisations_eV": 1.54, "polarisation_of_plasmon_and_onset": "across c", "lowest_plasmon_eV": 16.34, "interband_onset_eV": null, "reflectance_percent": {"450 nm": 30, "550 nm": 30, "633 nm": 40, "650 nm": 43}, "permittivity_at_633_nm": {"ε1": -0.66, "ε2": 8.5}, "interband_ε2": {"0.5 eV": 44, "0.75 eV": 19, "1 eV": 10, "1.25 eV": 8.6, "1.5 eV": 13, "2 eV": 7.9, "3 eV": 5.4, "5 eV": 7.9}, "plasmonic_quality_−ε1/ε2_at_633_nm": 0.08, "colour_CIELAB": {"L*": 63, "a*": 8, "b*": 3, "C*": 9}, "sunlight_absorbed_by_an_opaque_piece_percent": 56, "daylight_through_a_10_nm_film_percent": 52, "width_of_hyperbolic_range_eV": 0.2, "absorption_of_a_small_sphere_in_water_um2_per_um3": {"400 to 700 nm": 23, "700 to 1350 nm": 10}, "mean_interband_ε2_from_800_to_2500_nm": 16}, "structure": {"cell": {"a": 8.205, "c": 20.969}, "sites": [["Y", "6c", 0, 0, 0.2649], ["Y", "18h", 0.1669, 0.8331, 0.5955], ["Ga", "3a", 0, 0, 0], ["Te", "3b", 0, 0, 0.5], ["Te", "9d", 0.5, 0, 0.5], ["S", "9e", 0.5, 0, 0]], "relaxed_in": "r²SCAN+rVV10", "starting_structure": "a calculated one from the Alexandria database"}, "ground_state": {"method": "r²SCAN+rVV10", "program": "dft", "energy_above_hull_meV_per_atom": 23, "magnetic_order": "none"}, "notes_on_the_results": {"notes": ["The free electrons' plasma energy is 2.45 eV (2.8 across c and 1.5 along c). The plasmon is given for light polarised across c, where the crystal conducts best. That polarisation's ε₁ first rises through zero at 2.02 eV, but with an ε₂ of 5.9 that is too damped to count as a plasmon. The lowest zero that is sharp, or has little loss, is the plasmon at 16.34 eV.", "Up to 8 eV, the mean ε₂ of the transitions between bands has local peaks of 15 at 1.6 eV and 8.1 at 4.8 eV. For light polarised across c, the ε₂ of the transitions between bands is already over 1 at 0.3 eV, the lowest energy that is looked at, so no onset is given. A clear window, in which it stays under 1 just above the plasmon, is looked for only where the plasmon lies under 5 eV.", "At 633 nm, by axis, ε is −0.56 + 6.3i across c and −0.85 + 13i along c. Depending on the polarisation, it reflects 37% across c and 48% along c, a contrast of 11 points.", "Between 0.5 and 5 eV, a small sphere of it in water absorbs with its most prominent peak at 3.00 eV, where its cross-section for each volume is 27 μm² per μm³ and ε is 1.1 + 6.1i for the polarisation that absorbs most. By 5 eV that cross-section has risen further, to 40. The sphere's plasmon needs ε₁ near −3.5 and a small ε₂.", "From 0.94 eV to 1.14 eV the crystal is hyperbolic: ε₁ is negative for one polarisation and positive for another, and in both larger in size than ε₂. The loss matters least at 1.06 eV, where ε is −12 + 9.6i across c and 12 + 9.4i along c. Its lower end is set by the positive ε₁, and just beyond it ε is 10 + 10i along c. Its upper end is set by the negative ε₁, and just beyond it ε is −8.0 + 8.3i across c."]}, "run_times": {"this_property": ["r²SCAN+rVV10 single point with independent-particle optics (16 atoms, 196 k-points, 246 bands, k·p interpolation between the k-points): 98 s on 16 vCPUs (Intel Xeon)."]}}